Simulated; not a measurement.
{"property": "XPS core-level shifts at a defect", "host": "wurtzite GaN", "formula": "GaN", "space_group": "P6_3mc", "defect": "In on a site of Ga next to an interstitial Ga", "symbol": "In_Ga–Ga_i(+1)", "charge": 1, "series": ["Core-level shifts of In in wurtzite GaN", "Core-level shifts of the host's atoms around a guest on a site of Ga next to an interstitial Ga in wurtzite GaN"], "method": "Every value is calculated by DFT, and not measured, in the plane-wave PAW program VASP 6.6.1. The cell has 156 sites, on a lattice from r²SCAN in our DFT code, with one mean-value k-point, a cutoff of 410 eV, a finer grid for the density than usual and the PAW files Ga_d_GW, In_d and N. The start is the lowest state of this charge in an earlier search of many sites, shapes and spins, in r²SCAN and HSE06. Its relaxation is in the meta-GGA r²SCAN, as a closed shell. That state's bonds, charges and core levels are used to choose at most three atoms, within 5.5 Å of the defect. On that structure, r²SCAN, the screened hybrid HSE06 and the GGA PBEsol give each one's binding energy as the difference of two total energies (ΔSCF), without and with a whole core hole. Its electron leaves the cell, the valence electrons relax, and the atoms and the other core electrons are held. The hole has no spin, and there is no spin–orbit coupling. Such an energy holds a constant of the PAW file, so only its shift is given, from a reference in the same supercell. Our own code aligns each cell with the perfect one by its far atoms' core levels, and takes out the potential of a charged defect's images, as Kumagai and Oba's point charges (Phys. Rev. B 89, 195205) in the crystal's calculated static permittivity. Bader charges are from critic2, with the smooth valence density summed in the whole density's basins, so they can differ from all-electron ones. The warm-ups start from neutral atoms' density, which in a charged cell draws a harmless warning from VASP's mixer (BRMIX).", "definitions": "A positive shift is to a higher binding energy. It's that between two peaks of one sample, with one Fermi level, in the limit of few defects. A defect that moves the Fermi level also moves all the peaks together, which isn't counted. A charged defect's own potential is counted, with no screening by free carriers or by a nearby defect of the other sign. The initial-state part is from the Kohn–Sham core level in the ground state, and the screening part is the rest, which is negative where the electrons screen the hole better than at the reference. The final state is the one that an SCF with a closed shell reached, and there are no satellites, widths or intensities. Few atoms lie beside a dilute defect, so a shift doesn't show that its peak could be seen. A small v is a vacancy.", "lab_check": "This method missed its lab check, whose mark was a mean miss of 25%. On 36 shifts of a host's atom with one or two known bonds changed, r²SCAN's mean miss was 0.63 eV, or 56% of the measured shifts' mean size (59% in HSE06 and 52% in PBEsol). Of the 34 that were measured at 0.3 eV or more, it gave 33 the right sign and 1 almost no shift, but it gave the smaller shift of Si–H in silicon the wrong sign. All are lines of O, C, Si, Ge or As, so no metal's line was checked, and none was measured at a lone defect in a bulk crystal. They are of the same bond at a surface, at an interface or in a film, where its strain, screening and charge differ. Our shift was too large in 13 of the 14 where our defect was charged (mostly O–H), and too small in 15 of the 22 where it was neutral. On 6 shifts between two forms of a guest, mostly in heavily doped or implanted samples, r²SCAN's mean miss was 2.55 eV (89%), with every sign right. Most of that miss is from two shifts in SiO₂ between forms of opposite charge, which it made about 2.5 times too large.", "known_error": "In our tests in r²SCAN, a cell about twice as large moved 35 shifts at 16 charged defects by a mean 0.02 eV (1.5% of their mean size) and at most 0.08, and 12 shifts at 6 neutral ones by a mean 0.04 eV (6%) and at most 0.15, at a deep defect in silicon. A cutoff of 600 eV with harder PAW files for the light elements moved 20 shifts by a mean 0.01 eV (0.7%). Like atoms' core levels in the perfect cells differ by up to 0.04 eV, and mostly by under 0.01, so a shift of under 0.1 eV means little. Searching 61 defects again, with three times the random moves, found a lower state at 7 of their 183 stable charges (4%).", "lines": [{"line": "In 3d", "atom": "In2", "which": "the defect's own In", "neighbours_in_r²SCAN": "4 N at 2.10 to 2.16 Å", "Bader_charge_in_r²SCAN_e": 1.55, "against": "the line of In_Ga(0) in the same crystal", "shift_eV": {"r²SCAN": 0.56, "HSE06": 0.59, "PBEsol": 0.51}, "agreement_between_methods": "The three methods agree on the sign. They span 0.08 eV, or 14% of their mean size.", "parts_in_r²SCAN_eV": {"initial_state": 0.62, "screening": -0.06}, "alignment_and_images_included_in_r²SCAN_eV": 0.41, "reference_sites_in_r²SCAN": [{"neighbours": "4 N at 2.10 to 2.11 Å", "Bader_charge_e": 1.55}]}, {"line": "Ga 2p", "atom": "Ga1", "which": "part of the defect itself, on no site of Ga's own or sharing one", "neighbours_in_r²SCAN": "3 N at 1.90 to 2.13 Å and 5 Ga at 2.24 to 2.64 Å", "Bader_charge_in_r²SCAN_e": 0.81, "against": "the line of Ga in the perfect crystal", "shift_eV": {"r²SCAN": 0.45, "HSE06": 0.46, "PBEsol": 0.44}, "agreement_between_methods": "The three methods agree on the sign. They span 0.02 eV, or 4% of their mean size.", "parts_in_r²SCAN_eV": {"initial_state": 0.98, "screening": -0.53}, "alignment_and_images_included_in_r²SCAN_eV": 0.49, "reference_sites_in_r²SCAN": [{"neighbours": "4 N at 1.95 Å", "Bader_charge_e": 1.61}]}, {"line": "N 1s", "atom": "N7", "which": "the N whose bonds the defect changes most, or one of several such, which is on or near a site of its own, 2.1 Å from the nearest part of the defect", "neighbours_in_r²SCAN": "3 Ga at 1.92 to 1.94 Å and 1 In at 2.11 Å", "Bader_charge_in_r²SCAN_e": -1.6, "against": "the line of N in the perfect crystal", "shift_eV": {"r²SCAN": 0.2, "HSE06": 0.23, "PBEsol": 0.2}, "agreement_between_methods": "The three methods agree on the sign. They span 0.03 eV, or 14% of their mean size.", "parts_in_r²SCAN_eV": {"initial_state": 0.29, "screening": -0.09}, "alignment_and_images_included_in_r²SCAN_eV": 0.48, "reference_sites_in_r²SCAN": [{"neighbours": "4 Ga at 1.95 Å", "Bader_charge_e": -1.61}]}], "structure_in_r²SCAN": {"shape": "One Ga lies between the sites, with 3 N at 1.90 to 2.13 Å and 5 Ga at 2.24 to 2.64 Å. One In lies on a 4-fold site of Ga, with 4 N at 2.10 to 2.16 Å. Those two atoms are 4.17 Å apart. Of the host's other atoms, these have drawn apart: Ga–N from 1.95 to 3.24 Å.", "largest_force_eV_per_Å": 0.02, "triplet_above_the_closed_shell_at_this_structure_and_k_point_eV": 1.8, "nearest_and_most_shifted_atoms": {"columns": "atom, x, y and z (Å from the defect's middle), Bader charge (e), and initial-state shift (eV; Ga 2p, In 3d and N 1s) from its own site in the perfect crystal, or for one of the defect's own atoms from its reference", "rows": ["Ga1 -1.819 -0.808 -0.624 +0.81 +0.98", "In2 1.819 0.808 0.624 +1.55 +0.62", "N3 -2.927 -0.148 0.774 -1.64 -0.12", "N4 0.011 -0.171 -0.051 -1.64 +1.02", "N5 3.533 -0.190 -0.054 -1.59 +0.28", "N6 1.809 2.789 -0.058 -1.59 +0.26", "N7 1.837 0.795 2.733 -1.60 +0.29", "N8 -1.433 -2.806 -0.008 -1.64 +1.02", "Ga9 -2.906 -0.161 -2.468 +1.32 +0.57", "Ga10 -3.130 -2.125 0.941 +1.57 +0.91", "Ga11 -1.343 1.021 0.939 +1.57 +0.90", "Ga12 -1.399 -2.907 -2.094 +1.59 +0.66", "Ga13 0.233 -0.081 -2.111 +1.60 +0.69", "Ga14 0.256 -2.011 0.702 +1.59 +0.81", "N15 -3.008 -2.101 -2.844 -1.60 -0.04", "N16 -1.276 0.912 -2.822 -1.60 +0.07"]}, "references": {"In_Ga(0)": "One In lies on a 4-fold site of Ga, with 4 N at 2.10 to 2.11 Å."}, "primitive_cell_Å": ["3.1839 0.0000 0.0000", "-1.5920 2.7574 0.0000", "0.0000 0.0000 5.1846"], "supercell_matrix": [[3, -1, 1], [-2, -3, 2], [1, -2, -2]], "nearest_image_Å": 12.6}, "run_times": ["r²SCAN relaxation in VASP, with core levels and a triplet's single point, 2 runs (156 to 157 atoms): 971 to 978 s each on 16 vCPUs (AMD EPYC).", "r²SCAN relaxation of the perfect cell in VASP, with core levels (156 atoms): 701 s on 16 vCPUs (AMD EPYC).", "r²SCAN single point in VASP, and its Bader charges in critic2, 3 runs (156 to 157 atoms): 422 to 620 s each on 16 vCPUs (AMD EPYC).", "r²SCAN single points without a core hole and with each, in VASP, from a semilocal warm-up, 4 runs (156 to 157 atoms): 970 to 3,210 s each on 16 vCPUs (AMD EPYC, Intel Xeon).", "HSE06 single point without a core hole, in VASP, from a semilocal warm-up, 3 runs (156 to 157 atoms): 1,744 to 3,034 s each on 16 vCPUs (AMD EPYC, Intel Xeon).", "HSE06 single point with a core hole, in VASP, from a semilocal warm-up, 6 runs (156 to 157 atoms): 1,786 to 3,708 s each on 16 vCPUs (AMD EPYC, Intel Xeon).", "PBEsol single points without a core hole and with each, in VASP, from a semilocal warm-up, 4 runs (156 to 157 atoms): 486 to 1,399 s each on 16 vCPUs (AMD EPYC, Intel Xeon).", "PBEsol single point without a core hole, in VASP, from a semilocal warm-up (156 atoms): 181 s on 16 vCPUs (Intel Xeon)."]}